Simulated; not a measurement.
{"formula": "C14H8F6N2", "space_group": "P2_1/c", "property": "orbital make-up of the electronic states", "method": {"name": "r²SCAN+rVV10, with Löwdin's projections of the states", "program": "our DFT code", "known_error": "In our tests on 61 crystals, our DFT code and VASP agreed within 0.05 eV on a centre and 1 point on a share nine times in ten, but another choice of orbitals often changes a share by 10 to 60% of itself, and typically moves a centre by 0.1 eV, or by 0.3 for an early metal's d and 0.7 for a metal's p."}, "notes": ["Our DFT code projects the states on free atoms' orbitals, made orthogonal by Löwdin's method, and our own script averages over energy, so counts and shares are approximate.", "A shell's centre is the mean energy of the middle 80% of its filled states, over all its element's atoms, and its marks are the means around their 10% and 90% points. Its count includes its share of the bonds, so a formally empty shell has one too.", "What a shell has below the lowest energy that is counted, as in the 2s bands of N, O and F, is left out, so its count can be short.", "Energies are from the valence-band top, and states are counted down to −12 eV. A shell may have gaps between its marks, so its centre is a mean and needn't be a level. Weight in a distant band can pull a mark far out, and the centre too.", "The shares of the highest filled and the lowest empty state are means over any states that are degenerate with them. Those within 0.3 eV can differ, since a flatter band nearby can outweigh that state.", "The rest of the states lies in shells that aren't named, such as most elements' outer s, or in no orbital, as between the atoms.", "The remaining notes are on the crystal's structure and ground state.", "In a crystal of molecules, the gap in r²SCAN+rVV10 was typically 35 to 45% narrower than by G₀W₀ in our tests."], "values": {"filled_shells": {"C 2p": {"electrons_per_atom": 2.6, "centre_eV": -5.08, "lower_mark_eV": -9.8, "upper_mark_eV": -1.2}, "H 1s": {"electrons_per_atom": 0.7, "centre_eV": -5.66, "lower_mark_eV": -9.6, "upper_mark_eV": -3.2}, "N 2p": {"electrons_per_atom": 3.1, "centre_eV": -4.09, "lower_mark_eV": -8.3, "upper_mark_eV": 0.0}, "F 2p": {"electrons_per_atom": 5.1, "centre_eV": -6.1, "lower_mark_eV": -9.6, "upper_mark_eV": -4.3}}, "shares_within_0.3_eV_of_the_valence_band_top_percent": {"N 2p": 66, "C 2p": 12, "H 1s": 1, "F 2p": 1, "the rest": 19}, "shares_within_0.3_eV_of_the_conduction_band_bottom_percent": {"C 2p": 50, "N 2p": 47, "F 2p": 1, "the rest": 2}, "shares_of_the_highest_filled_state_percent": {"N 2p": 67, "C 2p": 12, "F 2p": 1, "H 1s": 1, "the rest": 19}, "shares_of_the_lowest_empty_state_percent": {"C 2p": 54, "N 2p": 43, "F 2p": 1, "the rest": 2}}, "structure": {"cell": {"a": 4.601, "b": 9.363, "c": 14.585, "beta": 105.61}, "sites": [["C", "4e", 0.0554, 0.1869, 0.0187], ["C", "4e", 0.0546, 0.7408, 0.6488], ["C", "4e", 0.0961, 0.1594, 0.9291], ["C", "4e", 0.1374, 0.7055, 0.9696], ["C", "4e", 0.2435, 0.6487, 0.1374], ["C", "4e", 0.2874, 0.6217, 0.0473], ["C", "4e", 0.3978, 0.5587, 0.2218], ["H", "4e", 0.0228, 0.719, 0.7181], ["H", "4e", 0.1738, 0.1237, 0.0794], ["H", "4e", 0.1752, 0.6832, 0.901], ["H", "4e", 0.2456, 0.0747, 0.9196], ["N", "4e", 0.4842, 0.5096, 0.0411], ["F", "4e", 0.3199, 0.0805, 0.7105], ["F", "4e", 0.2986, 0.0635, 0.2578], ["F", "4e", 0.3274, 0.6022, 0.3016]], "relaxed_in": "r²SCAN+rVV10", "starting_structure": "a measured one from the Crystallography Open Database"}, "ground_state": {"method": "r²SCAN+rVV10", "program": "our DFT code", "energy_above_hull_meV_per_atom": 324, "magnetic_order": "none"}, "notes_on_the_results": {"notes": ["The remaining notes are on the crystal's structure and ground state.", "Its volume ends 8% smaller than in the measured structure from which it began. The calculation leaves out thermal and zero-point expansion."]}, "run_times": {"this_property": ["Our DFT code, r²SCAN+rVV10 single point with density of states (60 atoms, 54 k-points, 288-point k-mesh for the density of states): 92 s on 16 vCPUs (AMD EPYC)."]}}